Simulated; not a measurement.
{"formula": "Mg4GeSe6", "space_group": "Cc", "property": "electric field gradients and quadrupole couplings", "method": {"name": "r²SCAN+rVV10", "program": "dft", "known_error": "In our tests on 74 crystals, 83 quadrupole couplings of various elements lay typically 10% from the measured ones, and within 25% four times in five, though small ones can be far off."}, "notes": ["The gradients are for atoms at rest. Vzz is the tensor's principal value of largest size. A coupling is the size of eQVzz/h, for the isotope's tabulated quadrupole moment Q (Stone, IAEA, INDC(NDS)-0833, 2021). A site's number counts its element's sites in the structure's order.", "The remaining notes are on the crystal's structure and ground state.", "The gap in r²SCAN+rVV10 is typically 20 to 30% too narrow, by our tests."], "caution": "Some of these results are doubtful; see the notes after them.", "values": {"sites": {"Mg1": {"Vzz_1e21_V_per_m2": 0.81, "asymmetry": 0.33, "Vzz_axis": "at 83° to its shortest bond (to Se)", "isotope": "25Mg", "quadrupole_coupling_size_MHz": 3.89, "highest_NQR_line_MHz": 1.14}, "Mg2": {"Vzz_1e21_V_per_m2": 1.13, "asymmetry": 0.39, "Vzz_axis": "at 87° to its shortest bond (to Se)", "isotope": "25Mg", "quadrupole_coupling_size_MHz": 5.45, "highest_NQR_line_MHz": 1.59}, "Mg3": {"Vzz_1e21_V_per_m2": 0.93, "asymmetry": 0.77, "Vzz_axis": "at 86° to its shortest bond (to Se)", "isotope": "25Mg", "quadrupole_coupling_size_MHz": 4.46, "highest_NQR_line_MHz": 1.23}, "Mg4": {"Vzz_1e21_V_per_m2": 1.19, "asymmetry": 0.42, "Vzz_axis": "at 89° to its shortest bond (to Se)", "isotope": "25Mg", "quadrupole_coupling_size_MHz": 5.72, "highest_NQR_line_MHz": 1.66}, "Ge": {"Vzz_1e21_V_per_m2": -2.09, "asymmetry": 0.9, "isotope": "73Ge", "quadrupole_coupling_size_MHz": 9.92, "highest_NQR_line_MHz": 1.54}, "Se1": {"Vzz_1e21_V_per_m2": 27.1, "asymmetry": 0.18}, "Se2": {"Vzz_1e21_V_per_m2": 31.5, "asymmetry": 0.3}, "Se3": {"Vzz_1e21_V_per_m2": 26.3, "asymmetry": 0.1}, "Se4": {"Vzz_1e21_V_per_m2": 2.18, "asymmetry": 0.7}, "Se5": {"Vzz_1e21_V_per_m2": 30.0, "asymmetry": 0.26}, "Se6": {"Vzz_1e21_V_per_m2": -3.2, "asymmetry": 0.99}}}, "structure": {"cell": {"a": 12.743, "b": 7.24, "c": 12.753, "beta": 110.14}, "sites": [["Mg", "4a", 0, 0.0903, 0], ["Mg", "4a", 0.135, 0.3245, 0.3515], ["Mg", "4a", 0.3235, 0.3864, 0.6931], ["Mg", "4a", 0.3465, 0.1138, 0.0046], ["Ge", "4a", 0.0702, 0.2198, 0.752], ["Se", "4a", 0.1197, 0.4801, 0.6715], ["Se", "4a", 0.1408, 0.0483, 0.2045], ["Se", "4a", 0.147, 0.2813, 0.9437], ["Se", "4a", 0.3234, 0.2403, 0.5078], ["Se", "4a", 0.3768, 0.2638, 0.1991], ["Se", "4a", 0.4527, 0.2785, 0.889]], "relaxed_in": "r²SCAN+rVV10", "starting_structure": "a calculated one from the Alexandria database"}, "ground_state": {"method": "r²SCAN+rVV10", "program": "dft", "energy_above_hull_meV_per_atom": 49, "magnetic_order": "none"}, "notes_on_the_results": {"notes": ["Where the asymmetry is near 1, Vzz's sign and axis say little."]}, "run_times": {"this_property": ["r²SCAN+rVV10 single point with electric field gradients (22 atoms, 72 k-points): 31 s on 16 vCPUs (AMD EPYC)."]}}